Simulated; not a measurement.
{"series": "Capture at the levels of v_In–v_O in bixbyite In₂O₃", "what_changes": "the charge", "about": "These values are gathered from the members' own records, and the series may have further members that aren't given here. A pair of members is compared in the methods that have both. The methods disagree on it if two put it in opposite orders, each by more than any stated margin, and it's otherwise too close to tell if one is within that margin. Signs are counted likewise. A percentage is null where the mean size is within the margin. Agreement between methods doesn't show that they're right.", "quantities": [{"quantity": "the level above the valence band, in eV", "methods_and_checks": ["DFT, in supercells of 120 to 224 sites, with the screened hybrid HSE06, r²SCAN with 1/ε∞ of exact exchange (DD-r²SCAN), the middle-range hybrid HISS and plain r²SCAN. Each has its own band edges and its own curves, along the line between the two charges' minima. A small v is a vacancy. HSE06's levels passed their lab check, missing 55 measured ones, mostly in Si, Ge and GaN, by 0.13 eV on average (10% of the gap), while HISS's and r²SCAN's failed it. HSE06's differences within a host missed by 0.14 eV, nearly their own mean size, its only three in oxides were about 0.4 eV too shallow, and no gate oxide or silicon nitride was checked."], "members": [{"member": "(+3/+2)", "note": "It lies on site 2 of In's 2 kinds (6 O at a mean 2.19 Å in the crystal). Its own record has further notes. It's outside the gap in r²SCAN."}, {"member": "(+2/+1)", "note": "It lies on site 2 of In's 2 kinds (6 O at a mean 2.19 Å in the crystal). +1 is never the stable charge. Its own record has further notes.", "HSE06": 1.61, "DD-r²SCAN": 2.07, "HISS": 2.1, "r²SCAN": 0.8}, {"member": "(0/-1)", "note": "It lies on site 2 of In's 2 kinds (6 O at a mean 2.19 Å in the crystal). 0 is never the stable charge.", "HSE06": 1.4, "DD-r²SCAN": 1.99, "HISS": 1.94, "r²SCAN": 0.75}]}, {"quantity": "the mean of the two charges' relaxation energies, in eV", "methods_and_checks": ["DFT, in supercells of 120 to 224 sites, with the screened hybrid HSE06, r²SCAN with 1/ε∞ of exact exchange (DD-r²SCAN), the middle-range hybrid HISS and plain r²SCAN. Each has its own band edges and its own curves, along the line between the two charges' minima. A small v is a vacancy. These missed their lab check: 20 in HSE06, mostly in GaN, were too large by 0.17 eV on average (53% of their mean), as an offset and not a factor, though changes within a host were good to 28%."], "members": [{"member": "(+3/+2)", "note": "It lies on site 2 of In's 2 kinds (6 O at a mean 2.19 Å in the crystal). Its own record has further notes. r²SCAN's rests on an extended curve.", "HSE06": 0.99, "DD-r²SCAN": 1.11, "HISS": 1.22, "r²SCAN": 0.62}, {"member": "(+2/+1)", "note": "It lies on site 2 of In's 2 kinds (6 O at a mean 2.19 Å in the crystal). +1 is never the stable charge. Its own record has further notes.", "HSE06": 1.43, "DD-r²SCAN": 1.51, "HISS": 1.6, "r²SCAN": 1.09}, {"member": "(0/-1)", "note": "It lies on site 2 of In's 2 kinds (6 O at a mean 2.19 Å in the crystal). 0 is never the stable charge.", "HSE06": 1.08, "DD-r²SCAN": 1.2, "HISS": 1.31, "r²SCAN": 0.7}], "agreement": {"margin": 0.03, "all methods": {"on_each_member's_sign": {"disagree": 0}, "on_each_pair's_order": {"disagree": 0}}, "DD-r²SCAN against HSE06": {"on_each_member's_sign": {"disagree": 0}, "on_each_pair's_order": {"disagree": 0}, "mean_difference": 0.107, "mean_absolute_difference_as_percent_of_the_mean_size": 9.1, "mean_absolute_difference_in_changes_between_members_as_percent_of_their_mean_size": 9.1}, "HISS against HSE06": {"on_each_member's_sign": {"disagree": 0}, "on_each_pair's_order": {"disagree": 0}, "mean_difference": 0.21, "mean_absolute_difference_as_percent_of_the_mean_size": 18.0, "mean_absolute_difference_in_changes_between_members_as_percent_of_their_mean_size": 13.6}, "r²SCAN against HSE06": {"on_each_member's_sign": {"disagree": 0}, "on_each_pair's_order": {"disagree": 0}, "mean_difference": -0.363, "mean_absolute_difference_as_percent_of_the_mean_size": 31.1, "mean_absolute_difference_in_changes_between_members_as_percent_of_their_mean_size": 9.1}}}, {"quantity": "the classical barrier to capturing an electron, in eV, where the level is in the gap and the curves give one under 2.5", "methods_and_checks": ["DFT, in supercells of 120 to 224 sites, with the screened hybrid HSE06, r²SCAN with 1/ε∞ of exact exchange (DD-r²SCAN), the middle-range hybrid HISS and plain r²SCAN. Each has its own band edges and its own curves, along the line between the two charges' minima. A small v is a vacancy. These missed their lab check: half of 16 in HSE06 were 0.12 to 2.3 eV where the measured activation energy is under 0.09, so a high one doesn't show that the real capture is slow."], "members": [{"member": "(+3/+2)", "note": "It lies on site 2 of In's 2 kinds (6 O at a mean 2.19 Å in the crystal). Its own record has further notes. HSE06's rests on an extended curve."}, {"member": "(+2/+1)", "note": "It lies on site 2 of In's 2 kinds (6 O at a mean 2.19 Å in the crystal). +1 is never the stable charge. Its own record has further notes.", "HSE06": 0.04, "DD-r²SCAN": 0.0, "HISS": 0.0, "r²SCAN": 0.03}, {"member": "(0/-1)", "note": "It lies on site 2 of In's 2 kinds (6 O at a mean 2.19 Å in the crystal). 0 is never the stable charge.", "HSE06": 0.0, "DD-r²SCAN": 0.01, "HISS": 0.01, "r²SCAN": 0.0}]}, {"quantity": "the classical barrier to capturing a hole, in eV, where the level is in the gap and the curves give one under 2.5", "methods_and_checks": ["DFT, in supercells of 120 to 224 sites, with the screened hybrid HSE06, r²SCAN with 1/ε∞ of exact exchange (DD-r²SCAN), the middle-range hybrid HISS and plain r²SCAN. Each has its own band edges and its own curves, along the line between the two charges' minima. A small v is a vacancy. These missed their lab check: half of 16 in HSE06 were 0.12 to 2.3 eV where the measured activation energy is under 0.09, so a high one doesn't show that the real capture is slow."], "members": [{"member": "(+3/+2)", "note": "It lies on site 2 of In's 2 kinds (6 O at a mean 2.19 Å in the crystal). Its own record has further notes.", "DD-r²SCAN": 0.01, "HISS": 0.02}, {"member": "(+2/+1)", "note": "It lies on site 2 of In's 2 kinds (6 O at a mean 2.19 Å in the crystal). +1 is never the stable charge. Its own record has further notes. HSE06's and DD-r²SCAN's rest on an extended curve.", "HSE06": 0.01, "DD-r²SCAN": 0.07, "HISS": 0.05, "r²SCAN": 0.02}, {"member": "(0/-1)", "note": "It lies on site 2 of In's 2 kinds (6 O at a mean 2.19 Å in the crystal). 0 is never the stable charge. HSE06's, DD-r²SCAN's, HISS's and r²SCAN's rest on an extended curve.", "HSE06": 0.08, "r²SCAN": 0.04}]}]}